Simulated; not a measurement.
{"material": "amorphous SiO₂/largely crystalline HfO₂ with an oxide layer of 75% Ta and 25% V", "family": "dipole layers between amorphous silica and largely crystalline hafnia", "design": {"dopant": "Ta", "codopant": "V", "share": 25}, "added_cations_1e14_per_cm2": {"Ta": 5.44, "V": 1.81}, "method": "Learned potentials made this structure. NEP89 quenched the two films, and PET-MAD relaxed them, and then, with every mass set to 25 u, melted the middle of the stack at 5000 K, held it at 3200 K for 4.5 ps, cooled it to 1400 K in 9 ps and then to 100 K, and relaxed it. r²SCAN at 500 eV (PAW, Γ point, dipole correction) then relaxed it for up to 12 steps, towards 0.12 eV/Å. Atoms tagged 0 stayed where the potentials put them, and those tagged 2 moved as one body. The undoped stacks' and crystalline oxides' values were calculated beforehand in the DFT code, with the same PAW files. A threshold shift is the vacuum step of a blank, which is the same stack with a layer of HfO₂, less this stack's.", "check_against_measurements": "This method missed its check: for six elements, differences between mean shifts were 0.32 V off, where 0.25 was allowed and predicting no change gives 0.44. That supports a large change's direction, and not its size. The other quantities are unchecked. No measured shift was compared for V.", "limits": "There is no silicon channel, gate metal or fixed charge, and the layer was put at the interface by hand. The potentials have no explicit long-range electrostatics. PET-MAD's energies favour large dipoles more than r²SCAN's do, so it probably exaggerates differences between layers. The slab's free faces can set its gap. The melt's height is fixed by an assumed volume for each oxide, which the added thickness mostly repeats.", "note": "This is one small glass. Its step scatters from glass to glass by 0.6 to 1.2 V, depending on the layer, so only the mean of many is a prediction. A state's shares are as the DFT code divides it among the atoms, and another division would give other shares.", "zero_of_the_shifts": "The blank only adds HfO₂ to HfO₂, which should shift nothing, yet its vacuum step lies 0.26 ± 0.05 V from that of the stack with no layer, for an unknown cause. So the zero of these shifts is unsure by about that much, and those from the blank were mostly more negative than the measured ones. This layer's mean shift is negative from the blank and positive from the stack with no layer, so the calculation doesn't show which way it moves a threshold.", "threshold_shift_of_all_cells_V": {"mean": -0.199, "standard_error": 0.051, "cells": 126, "mean_from_the_stack_with_no_layer": 0.058}, "r2SCAN": {"vacuum_step_hafnia_less_silica_eV": -1.58, "slab_gap_eV": 1.68, "highest_filled_state_shares": {"O": 0.95, "Si": 0.01, "Hf": 0.02, "Ta": 0.02, "V": 0.0}, "lowest_empty_state_shares": {"O": 0.22, "Si": 0.0, "Hf": 0.03, "Ta": 0.0, "V": 0.74}, "threshold_shift_V": -0.348, "largest_force_left_eV_per_angstrom": 0.081, "dopants": {"Ta": {"effective_coordination_number": 4.67, "oxygen_bond_angstrom": 1.913, "share_of_its_oxygens_on_Si": 0.26, "share_of_its_oxygens_on_Hf": 0.52}, "V": {"effective_coordination_number": 4.28, "oxygen_bond_angstrom": 1.767, "share_of_its_oxygens_on_Si": 0.4, "share_of_its_oxygens_on_Hf": 0.6}}, "Si_O_Si_bridges": 42, "oxygens_on_one_Si": 12, "O_O_bonds": 0}, "structure_from_the_learned_potentials": {"cell_angstrom": [10.5, 10.5, 30.0], "elements": "O O O O Si O O Si Si Si O O Si O O O O Si Si O O O O O Si Si O Si O O O O O Si Si Si O Si Si Si Si O O O O O O Si O O O O O O O O O O Si Si Si O O Si O O Si O O O Si O O O O O Hf O O Hf O O O O Hf O O O O O O O Hf O Hf O Hf O O Hf O O Hf Hf Hf Hf O Hf Hf O O Hf O O Hf O O O O O O Hf Hf O Hf O O O O O Hf Hf Hf O O Hf O Hf O O Hf O O O O Ta Ta O O O V O O Ta Ta O O O O Ta O O O O V O Ta O O O O O", "tags": "1011010000011000100100010110010101111111100011011001010111101110100100012111122221221221111122111222111211122112121221212111211212122222122112221111111111111111111111111111", "positions_angstrom": [[3.351, 7.214, 9.732], [8.428, 9.501, 7.567], [1.268, 2.56, 9.703], [4.348, 7.306, 17.111], [6.46, 1.243, 6.09], [6.191, 6.854, 10.741], [7.334, 5.438, 5.807], [0.918, 10.482, 6.605], [5.293, 10.36, 8.335], [8.407, 6.592, 6.266], [3.147, 2.494, 6.174], [8.939, 6.244, 10.735], [7.738, 7.337, 11.004], [2.041, 4.934, 6.144], [6.105, 4.55, 8.057], [6.341, 0.931, 7.683], [5.077, 10.374, 9.922], [0.314, 2.493, 8.417], [7.405, 8.448, 8.262], [1.941, 0.104, 10.18], [0.814, 1.424, 7.327], [8.409, 8.034, 5.435], [5.873, 8.886, 7.874], [4.493, 5.108, 10.321], [0.693, 5.272, 7.011], [6.144, 0.185, 11.107], [7.492, 1.007, 16.534], [3.574, 0.929, 6.219], [9.287, 2.164, 8.81], [5.352, 2.883, 10.023], [3.861, 0.274, 7.694], [3.32, 2.033, 11.288], [2.281, 0.068, 5.707], [0.812, 9.688, 9.441], [5.517, 7.984, 16.244], [10.131, 2.736, 12.411], [1.376, 5.168, 15.326], [1.741, 6.858, 9.61], [8.924, 1.174, 10.098], [4.441, 3.74, 14.349], [1.874, 1.584, 10.86], [7.872, 6.982, 7.758], [10.147, 10.115, 5.656], [5.003, 0.852, 5.42], [5.763, 1.425, 12.06], [0.908, 8.196, 10.004], [0.218, 3.897, 7.676], [4.783, 2.606, 11.554], [0.962, 1.831, 12.187], [9.927, 5.966, 6.24], [1.153, 6.205, 8.239], [8.091, 7.818, 12.539], [7.592, 0.254, 5.43], [0.143, 8.746, 14.864], [3.555, 4.084, 8.184], [7.46, 0.534, 10.239], [4.163, 7.212, 12.225], [9.034, 6.063, 15.064], [10.313, 5.788, 11.513], [6.264, 4.364, 6.425], [4.557, 6.648, 10.748], [9.949, 10.427, 9.914], [1.238, 5.832, 10.75], [4.898, 4.13, 9.098], [9.024, 1.962, 11.521], [6.743, 2.852, 5.976], [3.355, 4.049, 6.558], [10.18, 4.24, 11.869], [0.94, 9.397, 7.809], [4.732, 4.597, 5.87], [8.635, 9.6, 5.958], [7.792, 8.474, 9.841], [4.51, 9.419, 22.764], [0.133, 5.93, 19.062], [4.757, 1.366, 16.746], [5.804, 4.131, 20.747], [9.683, 4.064, 19.249], [7.279, 0.673, 24.524], [1.981, 9.417, 22.558], [0.739, 2.42, 24.146], [7.279, 7.675, 24.536], [9.63, 4.484, 17.091], [7.279, 4.168, 24.53], [4.836, 4.173, 24.572], [2.886, 2.042, 16.721], [4.836, 7.667, 24.575], [4.515, 2.422, 22.759], [8.311, 7.64, 20.86], [8.265, 9.56, 18.919], [0.611, 4.093, 20.703], [0.336, 2.403, 18.908], [0.61, 0.496, 20.487], [5.984, 2.42, 24.153], [9.758, 9.419, 22.767], [4.271, 4.147, 19.18], [3.099, 4.169, 20.866], [6.895, 2.41, 20.398], [4.837, 0.672, 24.575], [7.23, 5.928, 22.575], [5.983, 9.419, 24.156], [5.823, 2.894, 18.586], [3.206, 7.534, 20.912], [9.647, 0.744, 19.125], [0.734, 5.92, 24.149], [1.81, 2.284, 20.419], [1.952, 9.431, 20.405], [3.038, 0.608, 20.965], [3.396, 7.67, 23.044], [5.979, 5.921, 24.156], [8.35, 4.285, 20.826], [9.798, 0.017, 17.055], [8.643, 7.671, 23.057], [6.252, 9.13, 17.128], [7.229, 9.421, 22.571], [6.868, 5.885, 20.452], [4.513, 5.922, 22.756], [10.091, 4.174, 24.577], [8.432, 0.665, 20.916], [2.032, 7.673, 24.522], [5.893, 0.683, 20.355], [9.759, 5.923, 22.763], [1.614, 5.891, 20.499], [6.962, 9.591, 20.513], [3.255, 2.763, 14.87], [3.399, 4.171, 23.041], [3.477, 9.722, 12.962], [3.016, 2.406, 18.84], [1.986, 2.422, 22.558], [2.939, 6.047, 18.932], [2.033, 4.167, 24.515], [3.04, 5.874, 16.343], [3.401, 0.67, 23.041], [8.647, 4.172, 23.056], [10.092, 0.671, 24.575], [9.762, 2.424, 22.763], [0.738, 9.417, 24.148], [0.66, 7.752, 20.73], [8.649, 0.671, 23.053], [2.032, 0.668, 24.512], [3.567, 4.156, 17.204], [9.643, 7.678, 19.274], [1.983, 5.926, 22.562], [10.09, 7.668, 24.58], [7.234, 2.426, 22.569], [0.608, 9.152, 18.661], [8.082, 9.629, 16.707], [6.271, 2.411, 16.72], [4.145, 5.288, 14.803], [3.5, 8.962, 18.949], [5.816, 3.128, 15.019], [4.174, 7.47, 19.357], [1.801, 7.582, 16.644], [10.448, 6.733, 12.839], [0.928, 9.194, 16.638], [9.318, 7.651, 14.059], [6.032, 9.403, 12.121], [7.134, 4.276, 16.822], [8.089, 9.003, 14.973], [6.652, 6.83, 16.068], [0.07, 3.919, 15.52], [0.926, 2.572, 16.309], [8.363, 2.373, 18.976], [9.838, 2.976, 14.002], [5.011, 8.453, 14.783], [4.675, 8.714, 13.052], [8.116, 5.989, 18.786], [8.049, 5.844, 16.809], [2.143, 0.064, 16.553], [5.369, 5.919, 19.052], [9.084, 7.833, 17.208], [5.723, 7.927, 20.261], [4.707, 3.712, 12.726]]}, "structure_after_r2SCAN": {"cell_angstrom": [10.5, 10.5, 30.0], "elements": "O O O O Si O O Si Si Si O O Si O O O O Si Si O O O O O Si Si O Si O O O O O Si Si Si O Si Si Si Si O O O O O O Si O O O O O O O O O O Si Si Si O O Si O O Si O O O Si O O O O O Hf O O Hf O O O O Hf O O O O O O O Hf O Hf O Hf O O Hf O O Hf Hf Hf Hf O Hf Hf O O Hf O O Hf O O O O O O Hf Hf O Hf O O O O O Hf Hf Hf O O Hf O Hf O O Hf O O O O Ta Ta O O O V O O Ta Ta O O O O Ta O O O O V O Ta O O O O O", "tags": "1011010000011000100100010110010101111111100011011001010111101110100100012111122221221221111122111222111211122112121221212111211212122222122112221111111111111111111111111111", "positions_angstrom": [[3.357, 7.193, 9.675], [8.428, 9.501, 7.567], [1.294, 2.529, 9.683], [4.249, 6.967, 17.015], [6.46, 1.243, 6.09], [6.191, 6.759, 10.546], [7.334, 5.438, 5.807], [0.918, 10.482, 6.605], [5.293, 10.36, 8.335], [8.407, 6.592, 6.266], [3.147, 2.494, 6.174], [8.968, 6.12, 10.558], [7.742, 7.178, 10.869], [2.041, 4.934, 6.144], [6.105, 4.55, 8.057], [6.341, 0.931, 7.683], [5.049, 10.318, 9.922], [0.314, 2.493, 8.417], [7.405, 8.448, 8.262], [1.939, 0.042, 10.143], [0.814, 1.424, 7.327], [8.409, 8.034, 5.435], [5.873, 8.886, 7.874], [4.436, 5.058, 10.332], [0.693, 5.272, 7.011], [6.154, 0.115, 11.074], [7.357, 0.621, 16.27], [3.574, 0.929, 6.219], [9.287, 2.164, 8.81], [5.353, 2.849, 9.97], [3.861, 0.274, 7.694], [3.337, 1.921, 11.247], [2.281, 0.068, 5.707], [0.804, 9.634, 9.428], [5.397, 7.667, 16.132], [10.083, 2.598, 12.282], [1.262, 4.901, 15.237], [1.75, 6.828, 9.601], [8.89, 1.093, 10.012], [4.343, 3.544, 14.22], [1.883, 1.515, 10.813], [7.872, 6.982, 7.758], [10.147, 10.115, 5.656], [5.003, 0.852, 5.42], [5.794, 1.373, 12.004], [0.904, 8.149, 10.011], [0.218, 3.897, 7.676], [4.789, 2.525, 11.482], [0.935, 1.719, 12.119], [9.927, 5.966, 6.24], [1.153, 6.205, 8.239], [7.993, 7.507, 12.452], [7.592, 0.254, 5.43], [0.004, 8.458, 14.71], [3.555, 4.084, 8.184], [7.425, 0.447, 10.129], [4.226, 7.181, 12.147], [8.902, 5.656, 14.895], [10.307, 5.632, 11.382], [6.264, 4.364, 6.425], [4.563, 6.613, 10.665], [9.932, 10.368, 9.857], [1.272, 5.76, 10.714], [4.898, 4.13, 9.098], [8.956, 1.812, 11.46], [6.743, 2.852, 5.976], [3.355, 4.049, 6.558], [10.164, 4.074, 11.677], [0.94, 9.397, 7.809], [4.732, 4.597, 5.87], [8.635, 9.6, 5.958], [7.827, 8.424, 9.835], [4.354, 8.956, 22.527], [-0.015, 5.491, 18.844], [4.619, 0.979, 16.439], [5.672, 3.656, 20.529], [9.545, 3.614, 19.036], [7.123, 0.209, 24.286], [1.825, 8.954, 22.32], [0.583, 1.956, 23.909], [7.123, 7.212, 24.298], [9.451, 4.092, 16.929], [7.123, 3.705, 24.292], [4.68, 3.71, 24.335], [2.769, 1.722, 16.451], [4.68, 7.204, 24.338], [4.358, 1.958, 22.522], [8.16, 7.195, 20.64], [8.164, 9.123, 18.714], [0.47, 3.652, 20.48], [0.203, 1.962, 18.697], [0.471, 0.068, 20.307], [5.828, 1.956, 23.915], [9.602, 8.955, 22.529], [4.151, 3.669, 18.969], [2.956, 3.727, 20.63], [6.764, 1.942, 20.166], [4.681, 0.208, 24.338], [7.074, 5.465, 22.337], [5.827, 8.956, 23.918], [5.678, 2.41, 18.372], [3.063, 7.048, 20.67], [9.533, 0.306, 18.933], [0.578, 5.456, 23.911], [1.677, 1.846, 20.183], [1.806, 9.0, 20.184], [2.9, 0.161, 20.724], [3.24, 7.206, 22.806], [5.822, 5.457, 23.918], [8.203, 3.84, 20.59], [9.665, -0.349, 16.869], [8.487, 7.208, 22.82], [6.148, 8.767, 17.057], [7.073, 8.958, 22.333], [6.719, 5.429, 20.233], [4.357, 5.458, 22.518], [9.935, 3.71, 24.34], [8.283, 0.221, 20.693], [1.876, 7.209, 24.284], [5.758, 0.225, 20.124], [9.603, 5.46, 22.525], [1.475, 5.452, 20.252], [6.826, 9.144, 20.274], [3.14, 2.534, 14.635], [3.243, 3.707, 22.803], [3.508, 9.674, 12.878], [2.867, 1.981, 18.593], [1.83, 1.959, 22.32], [2.768, 5.638, 18.643], [1.876, 3.703, 24.278], [2.904, 5.541, 16.282], [3.245, 0.206, 22.804], [8.491, 3.708, 22.818], [9.936, 0.208, 24.338], [9.606, 1.96, 22.526], [0.582, 8.954, 23.91], [0.514, 7.31, 20.496], [8.493, 0.208, 22.815], [1.876, 0.204, 24.274], [3.49, 3.747, 17.001], [9.502, 7.25, 19.056], [1.827, 5.463, 22.325], [9.934, 7.204, 24.342], [7.078, 1.962, 22.331], [0.458, 8.778, 18.467], [7.948, 9.271, 16.536], [6.132, 2.018, 16.493], [4.052, 5.064, 14.748], [3.346, 8.559, 18.761], [5.691, 2.833, 14.842], [4.038, 7.058, 19.111], [1.717, 7.286, 16.473], [10.383, 6.489, 12.763], [0.815, 8.874, 16.446], [9.186, 7.31, 13.965], [6.08, 9.345, 12.11], [6.946, 3.911, 16.669], [7.912, 8.64, 14.815], [6.494, 6.489, 15.886], [-0.051, 3.654, 15.371], [0.804, 2.268, 16.104], [8.23, 1.923, 18.745], [9.7, 2.804, 13.84], [4.878, 8.27, 14.732], [4.696, 8.659, 13.008], [7.958, 5.617, 18.582], [7.876, 5.467, 16.616], [2.011, -0.254, 16.332], [5.199, 5.46, 18.88], [8.955, 7.423, 16.987], [5.569, 7.506, 20.01], [4.674, 3.65, 12.622]]}, "run_times": ["melt and quench of 2 cells with the learned potential PET-MAD, 64 runs (172 atoms): 2,149 to 5,078 s each on 4 vCPUs (AMD EPYC, Intel Xeon).", "r²SCAN relaxation, 128 runs (172 atoms): 144 to 738 s each on 16 vCPUs (AMD EPYC, Intel Xeon).", "HSE06 single point, 4 runs (172 atoms): 580 to 1,245 s each on 16 vCPUs (AMD EPYC, Intel Xeon)."]}